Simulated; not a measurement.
{"formula": "HfMn4Ga", "space_group": "F-43m", "property": "relaxed structure and formation energy", "method": {"name": "r²SCAN", "program": "dft", "known_error": "On magnetic metals in our tests, it missed measured formation enthalpies by 0.08 eV per atom and volumes by 2% on average. Its competing phases and elements may have used any of our builds. Put on one zero, their energies agreed within 0.13 meV per atom in nine of ten, but about one magnetic run in fifty ended in another state."}, "notes": ["A learned potential took the relaxation's first steps, and DFT finished it. No distortion of lower symmetry was looked for, except any that an order of spins or orbitals brings, so the crystal may be unstable against one.", "The values with spin–orbit coupling rest on a further run, with no atom moved and the spins started along c. All the others leave it out.", "The hull is built from a list of measured and predicted phases of these elements, in the same method. Most of those were relaxed by a learned potential and then loosely by DFT, which in a few left the potential's cell as it was.", "In our tests the cohesive energies of 22 transition metals missed by 0.4 eV per atom on average, and a compound carries its elements' errors in proportion.", "The states at the Fermi level are averaged over about 0.1 eV.", "The formation energy is relative to hcp Hf, antiferromagnetic δ-Mn (lower in r²SCAN than its usual form) and α-Ga.", "Our list of phases has no other structure of this formula, so none was compared.", "r²SCAN can give a metal moments that are too large, or that the real one lacks, and can choose the wrong order."], "caution": "Some of these results are doubtful; see the notes after them.", "values": {"formation_energy_eV_per_atom": -0.083, "energy_above_hull_meV_per_atom": 126, "cohesive_energy_eV_per_atom": 3.77, "band_gap_eV": 0.0, "states_at_fermi_level_per_eV_per_atom": 0.57, "unenhanced_sommerfeld_coefficient_mJ_per_K2_per_mol_of_atoms": 1.33, "density_g_per_cm3": 9.01, "volume_Å3_per_atom": 14.37, "magnetic_order": "antiferromagnetic", "kind_of_order_is_decided_in_this_method": true, "net_moment_μB_per_formula_unit": 0.0, "formation_energy_with_spin_orbit_eV_per_atom": -0.085, "band_gap_with_spin_orbit_eV": 0.0, "states_at_fermi_level_with_spin_orbit_per_eV_per_atom": 0.57, "dimensions_of_bonding": 3, "is_polar": false, "nearest_neighbours_Å": {"Mn–Mn": 2.45, "Mn–Ga": 2.9, "Hf–Mn": 2.91}, "neighbours": {"Hf": "12 Mn at 2.91 Å and 4 Ga at 3.04 Å", "Mn": "6 Mn (3 at 2.45 and 3 at 2.51 Å), 3 Ga at 2.90 Å and 3 Hf at 2.91 Å [icosahedron]", "Ga": "12 Mn at 2.90 Å and 4 Hf at 3.04 Å"}, "lowest_mixture_of_other_formulas": [{"formula": "Mn3Ga", "space_group": "I4/mmm", "share_of_atoms": 0.533, "formation_energy_eV_per_atom": -0.172, "structure_is_from": "the Materials Project"}, {"formula": "HfMn2", "space_group": "P6_3/mmc", "share_of_atoms": 0.4, "formation_energy_eV_per_atom": -0.192, "structure_is_from": "the Materials Project"}, {"formula": "HfGa", "space_group": "I4_1/amd", "share_of_atoms": 0.067, "formation_energy_eV_per_atom": -0.604, "structure_is_by_analogy": true}], "energy_above_that_mixture_meV_per_atom": 126}, "structure": {"cell": {"a": 7.013}, "sites": [["Hf", "4a", 0, 0, 0], ["Mn", "16e", 0.6234, 0.6234, 0.6234], ["Ga", "4c", 0.25, 0.25, 0.25]], "relaxed_in": "r²SCAN", "before_relaxation": {"source": "a calculated one from the Alexandria database", "space_group": "F-43m", "cell": {"a": 6.803}, "sites": [["Hf", "4a", 0, 0, 0], ["Mn", "16e", 0.6237, 0.6237, 0.6237], ["Ga", "4c", 0.25, 0.25, 0.25]]}}, "notes_on_the_results": {"notes": ["The HfGa in the mixture lies 29 meV per atom below a measured form, which is in space group Pbcm (COD 1522450).", "In its magnetic order, a distortion strains the crystal by up to 0.9% and shifts atoms by up to 0.03 Å, which is averaged out in the structure that is given."]}, "run_times": {"relaxation_and_ground_state": ["The learned potential PET-OMat, first guess at the structure, which DFT may not use (6 atoms): 7 s on 4 vCPUs (AMD EPYC).", "r²SCAN single point, 21 runs: from 5 s (6 atoms, 8×8×8 k-mesh, light settings) to 42 s (12 atoms, 256 k-points, spin-polarised, light settings) on 4 vCPUs (AMD EPYC), summing to 7.1 min.", "r²SCAN single point, 3 runs (12 atoms, spin-polarised): from 12 s (256 k-points, light settings) to 17 s (490 k-points) on 16 vCPUs (AMD EPYC), summing to 44 s.", "r²SCAN relaxation, 3 runs (6 atoms, spin-polarised): from 13 s (432 k-points, 5 steps) to 19 s (8×8×8 k-mesh, 6 steps) on 4 vCPUs (AMD EPYC), summing to 48 s.", "r²SCAN relaxation, 2 runs (spin-polarised, 7 steps): 19 s (6 atoms, 8×8×8 k-mesh) and 27 s (12 atoms, 256 k-points) on 16 vCPUs.", "r²SCAN single point, 2 runs (6 atoms, 8×8×8 k-mesh, spin-polarised, light settings): 18 to 60 s each on 4 vCPUs (AMD EPYC).", "r²SCAN single point with band energies (12 atoms, 490 k-points, bands at 144 k-points, spin-polarised): 32 s on 16 vCPUs (AMD EPYC).", "r²SCAN single point with density of states (12 atoms, 108 k-points, 864-point k-mesh for the density of states, spin-polarised): 17 s on 16 vCPUs (AMD EPYC).", "r²SCAN+SOC single point with density of states (12 atoms, 108 k-points, 864-point k-mesh for the density of states): 28 s on 16 vCPUs (AMD EPYC).", "Together these used 82 vCPU-minutes."]}}